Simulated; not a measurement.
{"material": "Fm-3m Pt(110) on R-3m Pt₃Te₄(0001)", "family": "joints between two conductors", "design": {"substrate": "Pt3Te4", "film": "Pt", "fit": 1}, "method": "One abrupt interface between two stoichiometric slabs in vacuum, at 0 K, with the film strained to the substrate. Indices are on the axes of each space group's standard setting. Each crystal was relaxed beforehand in r²SCAN+rVV10 in VASP. The learned potential PET-MAD ranked its faces and endings, and with D3 chose the arrangement, and but for magnetic metals and some other magnets set the film's thinning and inner displacements and each slab's far face, which DFT holds as they are. r²SCAN+rVV10 in our DFT code (PAW, 480 eV, dipole correction) relaxed up to 6 Å on each side of the interface, and the same atoms of each slab alone, for up to three pairs of endings. The values are those of the pair with the highest work of separation less the cost of its two cuts, which is the potential's less what the bare slabs gain in DFT.", "check_against_measurements": {"summary": "The works were compared with published values for 30 pairs. The 6 pairs of solid elements, whose values rest on estimated surface energies, were 0.27 J/m² off (root mean square), but the 24 of a metal on a carbide, nitride or boride, mostly measured as liquid drops and then raised by 28% (the median by which the solid metals' calculated surface energies exceed their liquids' measured surface tensions), were 1.3 J/m² too high on average, and their differences hardly beat predicting none (1.15 against 1.26 J/m²). The work functions of 41 faces, nearly all of elements, were 0.31 eV off, and 0.11 eV too low on average. Works between other compounds, and the distance, are unchecked. About a fifth of the library was added after this comparison: most of its magnets, ordered alloys and semimetals, every crystal of over 24 atoms, and those with Pr, Nd or a noble gas.", "properties": {"work of separation": {"bar": "missed, with an error in a change of 1.18 J/m², against a bar of 0.45 and 1.44 for predicting no change", "least_change_taken_as_resolved": "1.45 J/m²"}, "contact potential": {"bar": "missed, with an error in a change of 0.41 eV, against a bar of 0.30 and 0.82 for predicting no change", "least_change_taken_as_resolved": "0.45 eV"}}}, "warnings": ["Nothing tests how far the two crystals would react in time, or whether this interface could be grown. Other faces, endings or oxygen contents can give very different values."], "substrate": {"formula": "Pt3Te4", "space_group": "R-3m", "lattice_lengths_A": [3.997, 3.997, 36.232], "face": "(0001)", "cells_in_the_ending": 1, "outer_planes_before_relaxing": "Te, Pt at 1.2 Å, Pt at 2.7 Å", "on_the_relaxed_bare_face": "each element's outermost atom lies at a depth of 0.0 Å for Te and 1.2 Å for Pt", "bare_work_function_eV": 4.79}, "film": {"formula": "Pt", "space_group": "Fm-3m", "lattice_lengths_A": [3.935, 3.935, 3.935], "face": "(110)", "cells_in_the_ending": 1, "outer_planes_before_relaxing": "Pt, Pt at 1.4 Å, Pt at 2.8 Å", "note": "The lattice lengths are the unstrained crystal's, and the bare levels the strained film's.", "bare_work_function_eV": 5.42}, "fit": "5 cells of Pt(110) on 4 of Pt₃Te₄(0001), with [001] along [1-210], in 55.3 Å² and 73 atoms; the film is strained by +1.6% and −0.5% in the plane and −0.5% along its normal", "values": {"work_of_separation_J_per_m2": 2.17, "shortest_distance_across_A": 2.47, "contact_potential_eV": 0.63}, "standard_errors": {}, "definitions": {"work_of_separation_J_per_m2": "The energy to part the interface into two relaxed slabs, with the film still strained.", "shortest_distance_across_A": "The shortest distance between an atom of the substrate and one of the film.", "contact_potential_eV": "The film's work function less the substrate's, on the bare faces that join."}, "search": ["the learned potential PET-MAD, with D3's dispersion, relaxed 32 placings of 2 pairs of endings, and has a work of separation of 2.16 J/m² for this one", "Pt₃Te₄ ends, before relaxing and in one cell of its face, in Te, Pt at 1.2 Å, Pt at 2.7 Å"], "other_endings": ["in the same DFT with Pt₃Te₄ ending in Te, Pt at 1.4 Å, Te at 2.8 Å, which ranks 0.18 J/m² behind: contact potential +0.78 eV and work of separation 1.99 J/m², with a bare work function of 4.64 eV for Pt₃Te₄ and Pt–Te nearest across (its joined cell's furthest atom, of Te, moved 0.29 Å)"], "bonding": "shortest distance across 2.47 Å (Pt–Te, the film's atom first); contacts within 1.17 times their covalent radii and 0.7 Å of both atoms' shortest: Pt–Te 12.6 per nm² at 2.47–2.73 Å", "structure": {"cell_A": [[3.997, 0.0, 0.0], [0.0, 13.846, 0.0], [0.0, 0.0, 35.84]], "symbols": "Te Pt Te Te Pt Pt Te Te Pt Te Te Pt Pt Te Te Pt Te Te Pt Pt Te Te Pt Te Te Pt Pt Te Pt Pt Pt Pt Pt Pt Pt Pt Pt Pt Pt Pt Pt Pt Pt Pt Pt Pt Pt Pt Pt Pt Pt Pt Pt Pt Pt Pt Pt Pt Pt Pt Pt Pt Pt Pt Pt Pt Pt Pt Pt Pt Pt Pt Pt", "substrate_atoms": 28, "positions_from_the_learned_potential_A": [[3.99, 2.3, 6.71], [1.99, 1.15, 8.11], [1.99, 3.46, 9.5], [0.0, 2.35, 12.2], [2.0, 1.21, 13.4], [0.0, 0.02, 14.77], [0.01, 2.11, 16.33], [1.99, 5.76, 6.71], [3.99, 4.61, 8.11], [3.99, 6.92, 9.5], [2.0, 5.73, 12.27], [0.0, 4.6, 13.53], [2.0, 3.43, 14.97], [2.0, 5.8, 16.12], [3.99, 9.23, 6.71], [1.99, 8.07, 8.11], [1.99, 10.38, 9.5], [0.0, 9.18, 12.22], [2.0, 8.05, 13.46], [0.01, 6.93, 14.93], [0.01, 9.26, 16.28], [1.99, 12.69, 6.71], [3.99, 11.53, 8.11], [3.99, 13.84, 9.5], [2.0, 12.72, 12.17], [0.0, 11.52, 13.36], [2.0, 10.38, 14.84], [2.01, 12.71, 15.9], [2.02, 1.59, 29.13], [0.02, 2.98, 27.98], [2.01, 4.37, 26.47], [0.01, 2.98, 25.11], [2.01, 1.6, 23.75], [0.01, 2.97, 22.36], [2.01, 1.57, 20.96], [0.01, 2.98, 19.58], [2.0, 1.65, 18.13], [2.02, 4.36, 29.13], [0.02, 5.75, 27.98], [2.01, 7.14, 26.47], [0.01, 5.75, 25.11], [2.01, 4.37, 23.75], [0.01, 5.75, 22.39], [2.01, 4.36, 21.0], [0.01, 5.74, 19.62], [2.01, 4.37, 18.29], [2.02, 7.13, 29.13], [0.02, 8.52, 27.98], [2.01, 9.91, 26.47], [0.01, 8.52, 25.11], [2.01, 7.14, 23.75], [0.01, 8.54, 22.35], [2.01, 7.15, 21.02], [0.0, 8.53, 19.56], [2.0, 7.12, 18.34], [2.02, 9.9, 29.13], [0.02, 11.29, 27.98], [2.01, 12.68, 26.47], [0.01, 11.29, 25.11], [2.01, 9.91, 23.75], [0.01, 11.29, 22.35], [2.01, 9.93, 20.92], [0.0, 11.25, 19.5], [2.0, 9.84, 18.05], [2.02, 12.67, 29.13], [0.02, 0.21, 27.98], [2.01, 1.6, 26.47], [0.01, 0.21, 25.11], [2.01, 12.68, 23.75], [0.01, 0.21, 22.36], [2.01, 12.67, 20.99], [0.0, 0.24, 19.53], [2.0, 12.67, 18.38]], "relaxed_positions_A": [[3.99, 2.3, 6.71], [1.99, 1.15, 8.11], [1.99, 3.46, 9.5], [0.0, 2.35, 12.2], [2.0, 1.21, 13.38], [0.0, 0.01, 14.75], [0.0, 2.09, 16.33], [1.99, 5.76, 6.71], [3.99, 4.61, 8.11], [3.99, 6.92, 9.5], [2.0, 5.71, 12.27], [0.0, 4.59, 13.52], [2.0, 3.42, 14.99], [2.0, 5.8, 16.13], [3.99, 9.23, 6.71], [1.99, 8.07, 8.11], [1.99, 10.38, 9.5], [0.0, 9.17, 12.22], [2.0, 8.05, 13.45], [0.0, 6.92, 14.93], [0.0, 9.24, 16.27], [1.99, 12.69, 6.71], [3.99, 11.53, 8.11], [3.99, 13.84, 9.5], [2.0, 12.71, 12.16], [0.0, 11.51, 13.35], [2.0, 10.37, 14.86], [2.0, 12.71, 15.88], [2.01, 1.59, 29.1], [0.01, 2.98, 27.96], [2.01, 4.36, 26.45], [0.01, 2.98, 25.08], [2.01, 1.6, 23.73], [0.01, 2.98, 22.34], [2.01, 1.58, 20.96], [0.01, 2.98, 19.59], [2.0, 1.64, 18.12], [2.01, 4.36, 29.1], [0.01, 5.75, 27.96], [2.01, 7.13, 26.45], [0.01, 5.75, 25.08], [2.01, 4.37, 23.73], [0.01, 5.76, 22.37], [2.01, 4.36, 21.0], [0.01, 5.75, 19.62], [2.01, 4.37, 18.29], [2.01, 7.13, 29.1], [0.01, 8.52, 27.96], [2.01, 9.9, 26.45], [0.01, 8.52, 25.08], [2.01, 7.14, 23.73], [0.01, 8.53, 22.33], [2.01, 7.15, 21.01], [0.01, 8.53, 19.55], [2.01, 7.13, 18.33], [2.01, 9.9, 29.1], [0.01, 11.28, 27.96], [2.01, 12.67, 26.45], [0.01, 11.29, 25.08], [2.01, 9.9, 23.73], [0.01, 11.29, 22.33], [2.0, 9.92, 20.91], [0.01, 11.25, 19.5], [2.0, 9.86, 18.02], [2.01, 12.67, 29.1], [0.01, 0.21, 27.96], [2.01, 1.6, 26.45], [0.01, 0.21, 25.08], [2.01, 12.67, 23.73], [0.01, 0.21, 22.34], [2.01, 12.67, 20.97], [0.01, 0.24, 19.54], [2.0, 12.68, 18.35]], "largest_force_eV_per_A": 0.038}, "run_times": ["structure search with the learned potential PET-MAD and D3 (73 atoms): 106 s on 16 vCPUs (Intel Xeon).", "r²SCAN+rVV10 relaxation of a slab in our DFT code, 5 runs (28 to 73 atoms): 27 to 161 s each on 16 vCPUs (AMD EPYC, Intel Xeon).", "r²SCAN+rVV10 single point of a slab in our DFT code, 5 runs (28 to 73 atoms): 20 to 113 s each on 16 vCPUs (AMD EPYC)."]}